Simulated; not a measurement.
{"formula": "Co2Te5", "space_group": "C2/c", "property": "magnetic ground state among collinear orders", "method": {"name": "r²SCAN", "program": "dft", "known_error": "On metals of V to Ni other than oxides and halides in our tests, it told rightly whether a magnet has a net moment or is an antiferromagnet in 82 of 96, made strong magnets' net moments 14% too large on average, and gave moments to 13 of 22 that have no magnetic order. Its competing phases and elements may have used any of our builds. Put on one zero, their energies agreed within 0.13 meV per atom in nine of ten, but about one magnetic run in fifty ended in another state."}, "notes": ["The moments are spins alone, and a site's is that within a sphere whose radius is about 0.4 of its atom's shortest bond.", "A label such as Te1 counts that element's sites, in the structure's order.", "The values with spin–orbit coupling rest on a further run, with no atom moved and the spins started along c. All the others leave it out.", "The polarisation is averaged over about 0.1 eV.", "Moments that are too large can reverse the polarisation's sign, as they do in iron.", "In our tests r²SCAN made most magnetic metals' net moments too large, a few by over half. A weak moment can be several times too large, and even a large one may not be real."], "caution": "Some of these results are doubtful; see the notes after them.", "structure": {"cell": {"a": 16.125, "b": 6.357, "c": 6.425, "beta": 97.85}, "sites": [["Co", "8f", 0.152, 0.2512, 0.2898], ["Te", "4e", 0, 0.421, 0.25], ["Te", "8f", 0.1052, 0.1033, 0.9194], ["Te", "8f", 0.1956, 0.3807, 0.6659]], "relaxed_in": "r²SCAN", "starting_structure": "a calculated one from the Alexandria database"}, "values": {"magnetic_order": "ferromagnetic", "kind_of_order_is_decided_in_this_method": true, "net_moment_μB_per_formula_unit": 0.97, "magnetisation_T": 0.069, "site_moments_μB": {"Co": 0.73, "Te1": -0.06, "Te2": -0.05, "Te3": -0.04}, "spin_polarisation_at_fermi_level_percent": 76, "with_spin_orbit": {"sizes_of_spin_moments_μB": {"Co": 0.72}, "net_spin_moment_μB_per_formula_unit": 0.99}, "without_it_on_the_same_k_points": {"sizes_of_spin_moments_μB": {"Co": 0.71}, "net_spin_moment_μB_per_formula_unit": 0.98}, "list_of_orders": [{"order": "parallel spins", "energy_meV_per_magnetic_atom": 0}, {"order": "spins opposed in none of the Co–Co pairs at 3.87 Å, none at 4.50 Å and all at 4.87 Å", "energy_meV_per_magnetic_atom": 24}, {"order": "spins opposed in all of the Co–Co pairs at 3.87 Å, all at 4.50 Å and none at 4.87 Å", "energy_meV_per_magnetic_atom": 36}, {"order": "spins opposed in none of the Co–Co pairs at 3.87 Å, half at 4.50 Å and none at 4.87 Å", "energy_meV_per_magnetic_atom": 39}]}, "ground_state": {"method": "r²SCAN", "program": "dft", "energy_above_hull_meV_per_atom": 53}, "notes_on_the_results": {"notes": ["By their coarse meshes of k-points, the list's energies can be several meV off.", "This is the lowest state found from 18 collinear starts. The list's distances and energies, per Co, are from rougher runs with fewer k-points, on the structure relaxed from parallel spins. With the two compared states relaxed and with the full k-points, the best other state lies 23 meV per Co higher. The list leaves out further states, from +39 up."]}}